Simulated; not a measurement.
{"formula": "HfNbMn", "space_group": "Imma", "property": "magnetic moments under pressure", "method": {"name": "r²SCAN, from cells of slightly less and more volume with the shape and atoms relaxed, at 0 K", "program": "dft", "known_error": "In our tests of r²SCAN on three strongly magnetic metals, the net moment's fall with pressure was within 12% of the measured one in two of them, but three times too small in YFe₂, and in 29 crystals whose d ln m/d ln V was 1 or more, another meta-GGA found no magnetic order in half, and typically differed by a factor of two in the rest."}, "notes": ["r²SCAN can give V, Cr or Mn moments that are too large, or that the real metal lacks, and may then make it far too soft. In one test, on ten metals in which a third or more of the atoms were of those elements and had at least 1 μB, three bulk moduli were 24 to 43% below the measured ones, and the rest within 18%.", "The values leave out spin–orbit coupling.", "The remaining notes are on the crystal's structure and ground state.", "r²SCAN can give a metal moments that are too large, or that the real one lacks, and can choose the wrong order."], "structure": {"cell": {"a": 5.249, "b": 5.33, "c": 7.629}, "sites": [["Hf", "4e", 0, 0.25, 0.6236], ["Nb", "4a", 0, 0, 0], ["Mn", "4c", 0.25, 0.25, 0.25]], "relaxed_in": "r²SCAN", "starting_structure": "a calculated one from the Alexandria database"}, "values": {"log_moment_slope_with_log_volume": 1.75, "hydrostatic_bulk_modulus_GPa": 121}, "ground_state": {"method": "r²SCAN", "program": "dft", "energy_above_hull_meV_per_atom": 50, "magnetic_order": "antiferromagnetic"}, "notes_on_the_results": {"notes": ["With 2% less and more volume (steps of 0.02 in ln V), and the shape and atoms relaxed, in the same magnetic order, the pressure changes by +2.51 and −2.31 GPa, which is a bulk modulus of 121 GPa. Each 1% of volume changes a by 0.32%, b by 0.26% and c by 0.42%.", "The integral of the spin density's size, which is 1.23 μB per atom, changes by −3.58% when squeezed and by +3.41% when stretched, so d ln m/d ln V is 1.75."]}, "run_times": {"this_property": ["r²SCAN relaxation in a fixed cell, 8 runs (12 atoms, 420 k-points, spin-polarised): from 21 s (1 step) to 67 s (2 steps) on 16 vCPUs, summing to 5.3 min."]}}